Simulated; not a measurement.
{"material": "amorphous SiO₂/largely crystalline HfO₂ with an oxide layer of 75% Nb and 25% Y", "family": "dipole layers between amorphous silica and largely crystalline hafnia", "design": {"dopant": "Y", "codopant": "Nb", "share": 75}, "added_cations_1e14_per_cm2": {"Nb": 5.44, "Y": 1.81}, "method": "Learned potentials made this structure. NEP89 quenched the two films, and PET-MAD relaxed them, and then, with every mass set to 25 u, melted the middle of the stack at 5000 K, held it at 3200 K for 4.5 ps, cooled it to 1400 K in 9 ps and then to 100 K, and relaxed it. r²SCAN at 500 eV (PAW, Γ point, dipole correction) then relaxed it for up to 12 steps, towards 0.12 eV/Å. Atoms tagged 0 stayed where the potentials put them, and those tagged 2 moved as one body. The undoped stacks' and crystalline oxides' values were calculated beforehand in the DFT code, with the same PAW files. A threshold shift is the vacuum step of a blank, which is the same stack with a layer of HfO₂, less this stack's.", "check_against_measurements": "This method missed its check: for six elements, differences between mean shifts were 0.32 V off, where 0.25 was allowed and predicting no change gives 0.44. That supports a large change's direction, and not its size. The other quantities are unchecked. No measured shift was compared for Nb. Measured with Y alone, in other stacks: −0.14 V for 0.1 nm of its oxide, and −0.22 V for 0.7 nm (Zheng et al., IEEE Transactions on Electron Devices, 2022).", "limits": "There is no silicon channel, gate metal or fixed charge, and the layer was put at the interface by hand. The potentials have no explicit long-range electrostatics. PET-MAD's energies favour large dipoles more than r²SCAN's do, so it probably exaggerates differences between layers. The slab's free faces can set its gap. The melt's height is fixed by an assumed volume for each oxide, which the added thickness mostly repeats.", "note": "This is one small glass. Its step scatters from glass to glass by 0.6 to 1.2 V, depending on the layer, so only the mean of many is a prediction. A state's shares are as the DFT code divides it among the atoms, and another division would give other shares.", "zero_of_the_shifts": "The blank only adds HfO₂ to HfO₂, which should shift nothing, yet its vacuum step lies 0.26 ± 0.05 V from that of the stack with no layer, for an unknown cause. So the zero of these shifts is unsure by about that much, and those from the blank were mostly more negative than the measured ones. This layer's mean shift is negative from the blank and positive from the stack with no layer, so the calculation doesn't show which way it moves a threshold.", "threshold_shift_of_all_cells_V": {"mean": -0.268, "standard_error": 0.062, "cells": 126, "mean_from_the_stack_with_no_layer": 0.007}, "r2SCAN": {"vacuum_step_hafnia_less_silica_eV": -1.739, "slab_gap_eV": 3.2, "highest_filled_state_shares": {"O": 0.95, "Si": 0.03, "Hf": 0.0, "Nb": 0.0, "Y": 0.01}, "lowest_empty_state_shares": {"O": 0.3, "Si": 0.0, "Hf": 0.05, "Nb": 0.64, "Y": 0.0}, "threshold_shift_V": 0.214, "largest_force_left_eV_per_angstrom": 0.1, "dopants": {"Nb": {"effective_coordination_number": 4.67, "oxygen_bond_angstrom": 1.933, "share_of_its_oxygens_on_Si": 0.16, "share_of_its_oxygens_on_Hf": 0.72}, "Y": {"effective_coordination_number": 4.3, "oxygen_bond_angstrom": 2.192, "share_of_its_oxygens_on_Si": 0.8, "share_of_its_oxygens_on_Hf": 0.3}}, "Si_O_Si_bridges": 43, "oxygens_on_one_Si": 10, "O_O_bonds": 0}, "structure_from_the_learned_potentials": {"cell_angstrom": [10.5, 10.5, 30.0], "elements": "O Si Si O O O Si O O O O Si O Si Si O Si Si O O O Si Si O O O O O O O O O Si O O O Si Si O O O Si O O O O Si O Si O Si O O O O Si O O Si Si O O Si Si O O Si O Si O O O Hf O O Hf O O Hf O O O Hf Hf Hf O O Hf O O Hf O O Hf O O O Hf O O O O O O Hf Hf O O O O O O O O O O O Hf Hf O O O O O O Hf Hf O O Hf O O Hf Hf Hf O O O O Hf O Hf Hf Hf O O O O Nb O O O O Y Nb O Y O O Nb O O O O Nb Nb O O Nb O", "tags": "11011110011110101111101110110111100101000000001100000110011111001001000012212211222112212211122211111112211121121222122111212212221122222111122111111111111111111111111111", "positions_angstrom": [[1.052, 2.323, 9.962], [1.432, 8.186, 9.65], [0.545, 3.571, 9.043], [9.694, 1.974, 14.822], [10.478, 4.602, 10.142], [7.267, 2.834, 12.704], [4.574, 1.989, 11.08], [4.433, 6.752, 5.456], [5.133, 9.379, 5.952], [6.52, 0.703, 14.129], [4.881, 5.625, 9.711], [9.604, 5.646, 10.997], [2.05, 9.609, 16.31], [8.955, 9.348, 7.092], [4.774, 8.669, 12.076], [5.259, 4.156, 5.512], [0.894, 6.034, 13.308], [6.26, 9.677, 14.59], [3.535, 9.663, 12.761], [5.93, 1.318, 10.436], [8.546, 4.996, 12.02], [8.358, 6.497, 8.346], [2.621, 10.314, 11.564], [4.1, 3.4, 10.576], [0.023, 2.724, 12.402], [4.256, 7.725, 7.893], [8.829, 6.543, 9.887], [0.12, 6.498, 11.934], [6.817, 6.023, 8.27], [3.445, 0.887, 10.73], [7.596, 9.05, 15.187], [5.876, 8.822, 13.253], [6.056, 10.373, 9.707], [9.848, 2.943, 8.069], [9.446, 10.3, 8.307], [4.129, 7.236, 12.077], [4.066, 5.213, 5.89], [0.355, 1.612, 11.28], [5.896, 3.523, 7.922], [5.955, 1.586, 5.997], [10.474, 4.151, 5.779], [6.244, 3.152, 6.376], [1.408, 8.662, 8.13], [2.59, 8.597, 5.889], [10.284, 9.016, 6.167], [8.441, 7.936, 7.666], [7.105, 4.255, 11.886], [9.603, 0.706, 10.786], [6.064, 0.06, 6.61], [7.864, 3.404, 6.19], [1.165, 8.214, 6.596], [2.559, 4.74, 5.442], [1.379, 4.453, 7.946], [7.598, 9.78, 9.883], [1.304, 0.554, 12.088], [1.242, 4.994, 6.394], [0.971, 6.608, 6.425], [2.423, 6.741, 9.516], [6.105, 2.173, 13.635], [9.255, 9.928, 9.856], [5.22, 9.265, 10.612], [6.96, 4.125, 10.232], [9.262, 3.897, 6.854], [3.867, 6.323, 8.683], [2.33, 9.063, 10.612], [5.434, 0.229, 8.11], [4.122, 8.143, 6.295], [10.362, 8.689, 10.132], [6.134, 4.733, 8.984], [9.126, 5.378, 7.496], [7.634, 10.082, 6.453], [3.843, 5.244, 7.489], [5.467, 3.288, 20.57], [5.577, 7.678, 22.741], [5.576, 10.401, 22.547], [9.398, 2.06, 16.845], [9.076, 7.677, 22.739], [7.328, 5.191, 24.502], [1.194, 10.2, 17.944], [5.249, 10.172, 19.496], [9.079, 10.4, 22.548], [0.326, 2.75, 24.552], [9.076, 3.898, 24.129], [9.218, 8.544, 20.596], [8.52, 8.616, 16.852], [3.826, 5.192, 24.502], [9.074, 2.427, 22.739], [5.791, 8.641, 20.717], [3.826, 8.0, 24.554], [7.326, 2.75, 24.558], [8.87, 3.271, 20.522], [8.758, 7.747, 18.881], [0.433, 9.275, 19.791], [9.078, 9.147, 24.131], [0.327, 7.999, 24.554], [0.327, 10.442, 24.505], [2.184, 1.01, 19.193], [0.686, 5.316, 19.478], [7.963, 6.409, 17.043], [3.929, 2.287, 16.952], [0.915, 1.601, 17.172], [9.652, 10.239, 17.319], [2.899, 9.061, 18.731], [0.325, 5.192, 24.502], [2.077, 3.897, 24.129], [7.071, 0.719, 19.004], [3.931, 7.957, 21.119], [7.217, 1.87, 20.925], [7.326, 10.44, 24.505], [5.59, 7.433, 18.977], [3.741, 2.193, 20.993], [9.078, 5.151, 22.545], [2.467, 6.436, 19.271], [2.077, 10.4, 22.548], [5.577, 5.152, 22.546], [5.577, 2.426, 22.742], [3.064, 4.828, 16.95], [5.577, 3.898, 24.129], [7.326, 6.562, 23.029], [1.804, 3.599, 18.828], [7.351, 7.156, 20.922], [0.349, 6.894, 20.857], [2.077, 2.426, 22.74], [7.306, 1.462, 16.975], [3.827, 2.75, 24.555], [3.826, 1.311, 23.03], [7.419, 6.078, 19.046], [7.327, 7.999, 24.556], [2.076, 5.151, 22.546], [2.077, 9.147, 24.13], [5.002, 9.546, 15.673], [0.09, 3.807, 16.325], [0.326, 6.562, 23.028], [5.577, 9.148, 24.131], [0.325, 1.311, 23.029], [2.076, 7.678, 22.738], [3.826, 10.441, 24.506], [8.889, 2.062, 18.928], [4.058, 7.326, 16.897], [2.137, 8.131, 20.311], [0.344, 1.383, 20.989], [7.326, 1.312, 23.031], [3.826, 6.562, 23.028], [4.828, 9.038, 17.729], [5.865, 2.426, 18.776], [1.859, 4.76, 13.013], [8.086, 3.804, 16.631], [0.367, 6.02, 17.616], [9.624, 5.712, 16.318], [10.263, 5.226, 14.31], [0.363, 3.816, 20.81], [1.63, 7.227, 14.024], [7.135, 4.438, 20.352], [3.046, 8.47, 14.924], [2.31, 2.968, 16.862], [5.86, 4.928, 17.663], [3.85, 5.114, 11.888], [5.856, 4.983, 12.525], [4.41, 4.777, 19.77], [6.335, 3.137, 16.852], [5.84, 3.027, 15.031], [7.644, 9.749, 20.391], [4.758, 2.084, 12.725], [9.181, 4.954, 19.246], [0.375, 3.267, 14.213], [1.85, 2.327, 20.379], [6.85, 9.506, 17.729], [2.024, 2.768, 14.922], [4.072, 5.788, 18.136], [9.84, 7.441, 15.743]]}, "structure_after_r2SCAN": {"cell_angstrom": [10.5, 10.5, 30.0], "elements": "O Si Si O O O Si O O O O Si O Si Si O Si Si O O O Si Si O O O O O O O O O Si O O O Si Si O O O Si O O O O Si O Si O Si O O O O Si O O Si Si O O Si Si O O Si O Si O O O Hf O O Hf O O Hf O O O Hf Hf Hf O O Hf O O Hf O O Hf O O O Hf O O O O O O Hf Hf O O O O O O O O O O O Hf Hf O O O O O O Hf Hf O O Hf O O Hf Hf Hf O O O O Hf O Hf Hf Hf O O O O Nb O O O O Y Nb O Y O O Nb O O O O Nb Nb O O Nb O", "tags": "11011110011110101111101110110111100101000000001100000110011111001001000012212211222112212211122211111112211121121222122111212212221122222111122111111111111111111111111111", "positions_angstrom": [[1.123, 2.302, 9.878], [1.477, 8.202, 9.653], [0.545, 3.571, 9.043], [10.295, 1.765, 14.566], [10.481, 4.594, 10.127], [7.502, 2.83, 12.513], [4.766, 1.964, 11.046], [4.433, 6.752, 5.456], [5.133, 9.379, 5.952], [6.956, 0.715, 13.979], [4.902, 5.657, 9.709], [9.679, 5.705, 10.953], [2.465, 9.442, 15.968], [8.955, 9.348, 7.092], [4.987, 8.706, 11.946], [5.259, 4.156, 5.512], [1.121, 5.982, 13.1], [6.714, 9.656, 14.303], [3.763, 9.692, 12.647], [6.096, 1.266, 10.401], [8.636, 5.125, 12.019], [8.358, 6.497, 8.346], [2.771, 10.346, 11.506], [4.366, 3.408, 10.572], [0.124, 2.785, 12.242], [4.256, 7.725, 7.893], [8.879, 6.591, 9.863], [0.293, 6.532, 11.807], [6.817, 6.023, 8.27], [3.588, 0.923, 10.667], [8.064, 8.979, 14.814], [6.255, 8.954, 12.908], [6.144, 10.342, 9.637], [9.848, 2.943, 8.069], [9.446, 10.3, 8.307], [4.387, 7.269, 12.198], [4.066, 5.213, 5.89], [0.451, 1.6, 11.212], [5.896, 3.523, 7.922], [5.955, 1.586, 5.997], [10.474, 4.151, 5.779], [6.244, 3.152, 6.376], [1.408, 8.662, 8.13], [2.59, 8.597, 5.889], [10.284, 9.016, 6.167], [8.441, 7.936, 7.666], [7.258, 4.298, 11.837], [9.696, 0.674, 10.779], [6.064, 0.06, 6.61], [7.864, 3.404, 6.19], [1.165, 8.214, 6.596], [2.559, 4.74, 5.442], [1.379, 4.453, 7.946], [7.662, 9.723, 9.888], [1.464, 0.608, 12.039], [1.242, 4.994, 6.394], [0.971, 6.608, 6.425], [2.452, 6.753, 9.534], [6.408, 2.134, 13.483], [9.313, 9.904, 9.854], [5.255, 9.202, 10.426], [7.058, 4.203, 10.197], [9.262, 3.897, 6.854], [3.867, 6.323, 8.683], [2.409, 9.095, 10.579], [5.434, 0.229, 8.11], [4.122, 8.143, 6.295], [10.421, 8.683, 10.141], [6.134, 4.733, 8.984], [9.126, 5.378, 7.496], [7.634, 10.082, 6.453], [3.843, 5.244, 7.489], [6.073, 3.261, 20.245], [6.19, 7.641, 22.367], [6.188, 10.364, 22.173], [9.948, 1.944, 16.52], [9.689, 7.64, 22.365], [7.941, 5.154, 24.128], [1.731, 10.129, 17.6], [5.828, 10.126, 19.164], [9.692, 10.364, 22.174], [0.939, 2.714, 24.178], [9.689, 3.862, 23.755], [9.821, 8.487, 20.223], [9.035, 8.56, 16.473], [4.438, 5.155, 24.128], [9.687, 2.39, 22.365], [6.394, 8.592, 20.353], [4.438, 7.963, 24.18], [7.939, 2.713, 24.183], [9.492, 3.211, 20.151], [9.36, 7.698, 18.514], [1.032, 9.22, 19.44], [9.691, 9.111, 23.757], [0.94, 7.963, 24.18], [0.94, 10.405, 24.13], [2.757, 0.944, 18.861], [1.283, 5.266, 19.071], [8.45, 6.396, 16.718], [4.354, 1.885, 16.645], [1.453, 1.515, 16.845], [10.169, 10.172, 17.006], [3.482, 9.019, 18.38], [0.938, 5.155, 24.128], [2.69, 3.861, 23.754], [7.635, 0.658, 18.656], [4.532, 7.889, 20.743], [7.817, 1.817, 20.568], [7.939, 10.404, 24.13], [6.192, 7.387, 18.635], [4.355, 2.146, 20.619], [9.691, 5.114, 22.17], [3.071, 6.368, 18.902], [2.69, 10.364, 22.173], [6.19, 5.115, 22.172], [6.19, 2.39, 22.368], [3.812, 4.623, 16.606], [6.19, 3.861, 23.755], [7.939, 6.526, 22.654], [2.394, 3.537, 18.449], [7.965, 7.111, 20.569], [0.948, 6.84, 20.476], [2.69, 2.389, 22.365], [7.866, 1.419, 16.652], [4.44, 2.714, 24.181], [4.439, 1.274, 22.656], [7.999, 6.032, 18.715], [7.94, 7.963, 24.182], [2.688, 5.115, 22.172], [2.69, 9.111, 23.756], [5.474, 9.441, 15.378], [0.598, 3.714, 16.009], [0.938, 6.525, 22.654], [6.19, 9.111, 23.757], [0.938, 1.275, 22.655], [2.689, 7.641, 22.364], [4.439, 10.405, 24.131], [9.465, 2.008, 18.586], [4.597, 7.231, 16.592], [2.74, 8.062, 19.94], [0.914, 1.377, 20.617], [7.938, 1.275, 22.656], [4.439, 6.526, 22.654], [5.379, 8.972, 17.402], [6.43, 2.394, 18.434], [2.036, 4.67, 12.752], [8.654, 3.774, 16.264], [1.044, 5.968, 17.199], [10.128, 5.635, 16.078], [10.549, 5.14, 14.096], [0.959, 3.8, 20.427], [2.002, 7.071, 13.803], [7.771, 4.379, 20.011], [3.502, 8.26, 14.647], [2.896, 2.813, 16.5], [6.499, 4.904, 17.401], [4.058, 5.135, 11.857], [6.012, 4.941, 12.574], [5.014, 4.748, 19.472], [6.942, 3.13, 16.582], [6.208, 3.024, 14.862], [8.246, 9.692, 20.018], [5.004, 1.986, 12.683], [9.78, 4.887, 18.776], [0.824, 3.214, 13.985], [2.451, 2.284, 20.007], [7.394, 9.463, 17.375], [2.538, 2.713, 14.574], [4.672, 5.701, 17.803], [10.325, 7.352, 15.425]]}, "run_times": ["melt and quench of 2 cells with the learned potential PET-MAD, 64 runs (170 atoms): 3,307 to 7,091 s each on 4 vCPUs (AMD EPYC, Intel Xeon).", "r²SCAN relaxation, 127 runs (170 atoms): 112 to 1,051 s each on 16 vCPUs (AMD EPYC, Intel Xeon).", "HSE06 single point, 4 runs (170 atoms): 429 to 949 s each on 16 vCPUs (AMD EPYC, Intel Xeon)."]}